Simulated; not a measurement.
{"film": "amorphous Ga₂O₃", "guest": "Hf", "method": "Plane-wave PAW DFT in our DFT code, at Γ, in fixed periodic cells with one added atom of the guest. Many starts were proposed by a learned potential, and r²SCAN found every structure here, with a cutoff of 330 eV, coarse grids and a held total spin. Energies are single points at those structures, with a free spin and the program's search for lower electronic states, in r²SCAN, r²SCAN+rVV10 and PBEsol at 570 eV, and in HSE06 and DD-PBE0 at 510 eV. (The cutoffs are smooth, and the program's warnings quote their upper ends, 10% higher.) Another method may prefer another site, spin or path than r²SCAN's. DD-PBE0 is PBE0 with 1/ε∞ of exact exchange, here 0.29. A full shell with a wide gap was tested for a magnetic state only in r²SCAN. There is no spin–orbit coupling, and no thermal or zero-point term. A cell's highest filled and lowest empty Kohn–Sham levels are given where they lie at the guest, shifted for its images, which can put them outside the gap.", "cells": "The film is modelled by 6 periodic cells, with no surface, which were chosen from 8 for a low energy and a wide gap. First the learned potential PET-MAD-S 1.6 quenched them from the melt at a median rate of about 50 K/ps, with springs to keep hot anions from pairing. r²SCAN, in an earlier build of our DFT code, then aged each by keeping whichever of over 100 local disturbances lowered it, and r²SCAN+rVV10 relaxed it to zero stress. This record uses 2 of them.", "check_against_measurements": "We found no measured energy of solution or charge level to check these against. Ten ions' bonds in silica, two silicate glasses and As₂Se₃ were a mean of 3.7% from those in X-ray absorption, and mostly too long, which missed our mark of 3%. The measured ions have compensating charges nearby, which these lack, and six are in a glass of another composition.", "known_errors": "Cells scatter by a median 0.14 eV, and in 10 trials another seed's first search moved the stablest energy by a mean of 0.15 eV (each about 6% of a typical one), and at worst by 0.65 eV. In cells four times as large, 9 energies at charge +1 moved by a mean of 0.02 eV (about 1%), 16 at +2 by 0.10 eV (2%), and 10 at higher charges by 0.25 eV (5%), and at worst by 0.53 eV. About a tenth of charged sites have a potential that is centred away from the guest, and can be further off. VASP's r²SCAN, at the same structures, differed from 21 energies of solution by a mean of 0.04 eV (1.5%). A search twice as hard found a site over 0.1 eV lower for 16 of 81 charges, and ended that much higher for 3. Real films have rarer and deeper sites, and other defects, than a few small cells do, and their density may differ.", "film_alone": {"atoms_in_a_cell": {"Ga": 42, "O": 63}, "density_g_per_cm3": 5.33, "r²SCAN_permittivity_at_Γ_as_a_median_of_three_cells": {"static": 11.27, "optical": 3.47}, "gap_at_Γ_eV": {"r²SCAN": 2.6, "r²SCAN+rVV10": 2.55, "PBEsol": 1.95, "HSE06": 3.78, "DD-PBE0": 4.93}}, "definitions": "An energy of solution is that of moving one atom from its own crystal (hcp Hf, relaxed in each semilocal method on a dense mesh), or from the vacuum, to the lowest site found in a cell. Any electrons go to or from the middle of that method's gap. A real contact sets another Fermi level, and each eV higher adds the charge × 1 eV, so a negative energy needn't mean that the metal dissolves. A charge is the whole cell's, and needn't be the guest's oxidation state. Its images are corrected by Kumagai and Oba's scheme. Charges from 0 to +4 were tried. A learned potential relaxed over 100 starts in a cell, in its voids and its bonds, and at each charge r²SCAN relaxed the lowest few and some others. In cell 1 r²SCAN also started from low sites found there for Pt, Ti and Sn. In cell 2 r²SCAN also started from low sites found there for Sn, Ru and Pt. The guest replaces no atom, so a slow reaction with the film could end lower. A charge has values only if r²SCAN leaves no loose electron, hole or spin in the film in at least half of the cells, though the film's own bonds may take up or give a pair of electrons. A level under 0 or over the gap lies in a band. Two of the film's atoms count as bonded up to 0.33 Å over their covalent radii's sum, unless both are Si, Ge, B or P and they share two or more N, O or C neighbours. A bond is listed as broken or made only if their distance also changes by over 0.5 Å, and a metal's contacts with metals, Si or Ge aren't listed.", "references'_moments_μB": {"the_free_atom": 2.0}, "methods_agree_on": {"the_sign_from_its_crystal": true, "the_sign_from_the_free_atom": true}, "doubts": ["Some of these results are doubtful; see the notes after them."], "notes_on_the_results": {"doubts": ["At charge 0 in cell 2, in r²SCAN, r²SCAN+rVV10, PBEsol, HSE06 and DD-PBE0, an electron lies in the film, away from the guest.", "At charge 0 in cell 2, the program questions the state or energy in HSE06 and DD-PBE0 (gap_may_close).", "At charge 0, the cells' sites rank quite differently in PBEsol than in r²SCAN, so the mean there is probably too high, and its levels unsure.", "At charge +2 in cell 2, in r²SCAN, r²SCAN+rVV10, PBEsol, HSE06 and DD-PBE0, an electron lies in the film, away from the guest.", "At charge +2 in cell 2, the program questions the state or energy in HSE06 and DD-PBE0 (gap_may_close).", "At charge +2, the cells' sites rank quite differently in PBEsol and DD-PBE0 than in r²SCAN, so the mean there is probably too high, and its levels unsure."]}, "run_times": ["the guest's starting places, by geometry alone, 2 runs: 6 to 9 s each on 4 vCPUs (AMD EPYC 9755).", "relaxations with a learned potential, and not DFT, 20 runs (106 atoms): 4 to 28 s each on one shared H100.", "relaxations at each charge, in r²SCAN at the searches' cutoff, in our DFT code, 2 runs (106 atoms): 81 to 97 s each on one H100.", "relaxations at each charge, in r²SCAN at the searches' cutoff, in our DFT code, 7 runs (106 atoms): 139 to 997 s each on 4 vCPUs (AMD EPYC 9755).", "single points in r²SCAN, then r²SCAN+rVV10, then PBEsol, with the search for lower states, in our DFT code, 8 runs (105 to 106 atoms): 54 to 367 s each on 8 vCPUs (AMD EPYC, AMD EPYC 9755).", "single points in HSE06, then DD-PBE0, with the search for lower states, in our DFT code, 2 runs (105 atoms): 13 s each on one H200.", "relaxations of the film with the guest taken out, in r²SCAN at the searches' cutoff, in our DFT code, 3 runs (105 atoms): 351 to 488 s each on 4 vCPUs (AMD EPYC 9755).", "single points in r²SCAN, with the search for lower states, in our DFT code, 3 runs (105 atoms): 104 to 170 s each on 8 vCPUs (AMD EPYC 9755).", "single points in HSE06, then DD-PBE0, with the search for lower states, in our DFT code, 6 runs (106 atoms): 20 to 78 s each on one H100.", "the free atom in r²SCAN, in our DFT code (1 atoms): 132 s on 8 vCPUs (AMD EPYC).", "the free atom in r²SCAN+rVV10, in our DFT code (1 atoms): 177 s on 8 vCPUs (AMD EPYC).", "the free atom in PBEsol, in our DFT code (1 atoms): 54 s on 8 vCPUs (AMD EPYC).", "the free atom in HSE06, in our DFT code (1 atoms): 108 s on 8 vCPUs (AMD EPYC).", "the free atom in DD-PBE0, in our DFT code (1 atoms): 158 s on 8 vCPUs (AMD EPYC 9755).", "the guest's own crystal, relaxed in r²SCAN, in our DFT code (2 atoms): 23 s on 8 vCPUs (AMD EPYC).", "the guest's own crystal, relaxed in r²SCAN+rVV10, in our DFT code (2 atoms): 26 s on 8 vCPUs (AMD EPYC).", "the guest's own crystal, relaxed in PBEsol, in our DFT code (2 atoms): 13 s on 8 vCPUs (AMD EPYC)."]}